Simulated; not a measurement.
{"material": "amorphous Al₀.₇Lu₀.₃O₀.₉₁N₀.₃₉ on GaN", "family": "amorphous insulators on GaN and silicon carbide", "design": {"channel": "GaN", "host": "Al", "guest": "Lu", "share": 0.3, "nitrogen": 0.3}, "what": "one periodic stack of amorphous Al₀.₇Lu₀.₃O₀.₉₁N₀.₃₉ and GaN(0001), with two interfaces", "formula": "Al37Ga120Lu16H18N143O54", "method": "Quenched from the melt with the learned potential PET-MAD, and partly relaxed in r²SCAN with the channel's inner planes held. The barriers use this stack's line-up, HSE06 edges for the channel, and dielectric-dependent PBE0 edges for the vibrating glass. The channel is two mirrored halves, whose backs are capped with hydrogen and face each other across a gap.", "check_against_measurements": {"summary": "Barriers for holes were compared with 18 photoemission values from three groups, mostly of simple oxides on GaN. A change of insulator within one group's values was 0.63 eV off, against 1.03 eV for predicting no change, but among the metal oxides alone it was hardly better than predicting no change. Barriers for electrons failed the same check (1.6 eV off, no better than no change), and oxynitrides, the interface's own dipole and the other properties are unchecked.", "properties": {"barrier for holes": {"bar": "missed, with an error in a change of 0.63 eV, where 0.5 was allowed and predicting no change gives 1.03", "least_change_taken_as_resolved": "0.65 eV"}}, "failed": {"barrier for electrons": "an error in a change of 1.63 eV, against a bar of 0.50 and 1.60 for predicting no change"}}, "known_limit": "Against 12 measured cases on GaN and SiC, ten of this method's conduction edges were within about 0.8 eV, as often high as low. MgO's was about 3 eV too low, and that of an oxide of Al and Ti 1.5 eV too high. So a change in the barrier for electrons between insulators was no better than predicting none.", "caveats": ["By our own rule, a cell is partly crystallised if its cations' strongest Bragg peak is over half a perfect crystal's. Glassy ones have 0.15 to 0.4 of it, and some lie between.", "The hybrid's gaps of these glasses can miss those of real films by about 2 eV either way. Silica's is 9.9 eV against a measured 8.9 (Afanas'ev and Stesmans, 2000), and MgO's barriers on GaN are 2.3 eV for holes and 0.1 for electrons, against a measured 1.2 and 2.8 (Supardan and colleagues, 2019)."], "against_photoemission": "This very pair wasn't compared. In the check's Al₂O₃ on GaN, the insulator's conduction edge over the channel's valence edge is 0.13 eV above the median of 3 series of measurements (whose values span 0.8 eV), and the barrier for holes is within 0.1 eV of the median of 2 series of measurements (whose values span 0.8 eV). Nitrogen moves the valence edge, and this design may miss by another amount.", "quench_ps": 13.8, "partly_crystallised": false, "strongest_bragg_peak_of_the_cations": 0.243, "barriers_ev": {"electrons": 1.773, "holes": -0.004}, "r2scan_gap_at_one_k_point_ev": 1.632, "largest_force_left_ev_angstrom": 0.098, "structure_from_learned_potential": {"lattice_angstrom": [[9.567, 5.524, 0.0], [-9.567, 5.524, 0.0], [0.0, 0.0, 45.648]], "sites_fractional": [["Ga", 0.9997, 0.504, 0.6137], ["Ga", 0.1641, 0.8289, 0.615], ["Ga", 0.0116, 0.0015, 0.6199], ["Ga", 0.1619, 0.3323, 0.6159], ["Ga", 0.3304, 0.6662, 0.6133], ["Ga", 0.3349, 0.1688, 0.6124], ["Ga", 0.493, 0.4938, 0.611], ["Ga", 0.6605, 0.8269, 0.6137], ["Ga", 0.4928, 0.9969, 0.6154], ["Ga", 0.6653, 0.3364, 0.6137], ["Ga", 0.8301, 0.6654, 0.6131], ["Ga", 0.8347, 0.1804, 0.6164], ["N", 0.1655, 0.6674, 0.5998], ["N", 0.3279, 0.9968, 0.6005], ["N", 0.1652, 0.1672, 0.6014], ["N", 0.3265, 0.4977, 0.5993], ["N", 0.4989, 0.8345, 0.6008], ["N", 0.5003, 0.3316, 0.5982], ["N", 0.6637, 0.6653, 0.5992], ["N", 0.8354, 0.0023, 0.6061], ["N", 0.6613, 0.1648, 0.6016], ["N", 0.8329, 0.5006, 0.5999], ["N", 0.9989, 0.8341, 0.6017], ["N", 0.0003, 0.3375, 0.6], ["Ga", 0.1664, 0.6668, 0.5573], ["Ga", 0.3327, 0.9992, 0.5577], ["Ga", 0.1659, 0.1669, 0.5582], ["Ga", 0.3315, 0.4992, 0.5572], ["Ga", 0.4997, 0.8337, 0.5576], ["Ga", 0.5003, 0.3329, 0.5564], ["Ga", 0.6665, 0.6666, 0.5569], ["Ga", 0.8348, 0.0011, 0.5594], ["Ga", 0.6659, 0.1661, 0.5583], ["Ga", 0.8334, 0.4999, 0.5572], ["Ga", 0.0004, 0.8344, 0.5583], ["Ga", 0.0006, 0.334, 0.5577], ["N", 0.0, 0.5, 0.5437], ["N", 0.1667, 0.8333, 0.5437], ["N", 0.0, 0.0, 0.5437], ["N", 0.1667, 0.3333, 0.5437], ["N", 0.3333, 0.6667, 0.5437], ["N", 0.3333, 0.1667, 0.5437], ["N", 0.5, 0.5, 0.5437], ["N", 0.6667, 0.8333, 0.5437], ["N", 0.5, 0.0, 0.5437], ["N", 0.6667, 0.3333, 0.5437], ["N", 0.8333, 0.6667, 0.5437], ["N", 0.8333, 0.1667, 0.5437], ["Ga", 0.0, 0.5, 0.5009], ["Ga", 0.1667, 0.8333, 0.5009], ["Ga", 0.0, 0.0, 0.5009], ["Ga", 0.1667, 0.3333, 0.5009], ["Ga", 0.3333, 0.6667, 0.5009], ["Ga", 0.3333, 0.1667, 0.5009], ["Ga", 0.5, 0.5, 0.5009], ["Ga", 0.6667, 0.8333, 0.5009], ["Ga", 0.5, 0.0, 0.5009], ["Ga", 0.6667, 0.3333, 0.5009], ["Ga", 0.8333, 0.6667, 0.5009], ["Ga", 0.8333, 0.1667, 0.5009], ["N", 0.1667, 0.6667, 0.4868], ["N", 0.3333, 1.0, 0.4868], ["N", 0.1667, 0.1667, 0.4868], ["N", 0.3333, 0.5, 0.4868], ["N", 0.5, 0.8333, 0.4868], ["N", 0.5, 0.3333, 0.4868], ["N", 0.6667, 0.6667, 0.4868], ["N", 0.8333, 1.0, 0.4868], ["N", 0.6667, 0.1667, 0.4868], ["N", 0.8333, 0.5, 0.4868], ["N", 0.0, 0.8333, 0.4868], ["N", 1.0, 0.3333, 0.4868], ["Ga", 0.1667, 0.6667, 0.444], ["Ga", 0.3333, 1.0, 0.444], ["Ga", 0.1667, 0.1667, 0.444], ["Ga", 0.3333, 0.5, 0.444], ["Ga", 0.5, 0.8333, 0.444], ["Ga", 0.5, 0.3333, 0.444], ["Ga", 0.6667, 0.6667, 0.444], ["Ga", 0.8333, 1.0, 0.444], ["Ga", 0.6667, 0.1667, 0.444], ["Ga", 0.8333, 0.5, 0.444], ["Ga", 0.0, 0.8333, 0.444], ["Ga", 1.0, 0.3333, 0.444], ["N", 0.0, 0.5, 0.4299], ["N", 0.1667, 0.8333, 0.4299], ["N", 0.0, 0.0, 0.4299], ["N", 0.1667, 0.3333, 0.4299], ["N", 0.3333, 0.6667, 0.4299], ["N", 0.3333, 0.1667, 0.4299], ["N", 0.5, 0.5, 0.4299], ["N", 0.6667, 0.8333, 0.4299], ["N", 0.5, 0.0, 0.4299], ["N", 0.6667, 0.3333, 0.4299], ["N", 0.8333, 0.6667, 0.4299], ["N", 0.8333, 0.1667, 0.4299], ["Ga", 0.0, 0.5, 0.3871], ["Ga", 0.1667, 0.8333, 0.3871], ["Ga", 0.0, 0.0, 0.3871], ["Ga", 0.1667, 0.3333, 0.3871], ["Ga", 0.3333, 0.6667, 0.3871], ["Ga", 0.3333, 0.1667, 0.3871], ["Ga", 0.5, 0.5, 0.3871], ["Ga", 0.6667, 0.8333, 0.3871], ["Ga", 0.5, 0.0, 0.3871], ["Ga", 0.6667, 0.3333, 0.3871], ["Ga", 0.8333, 0.6667, 0.3871], ["Ga", 0.8333, 0.1667, 0.3871], ["N", 0.1667, 0.6667, 0.373], ["N", 0.3333, 1.0, 0.373], ["N", 0.1667, 0.1667, 0.373], ["N", 0.3333, 0.5, 0.373], ["N", 0.5, 0.8333, 0.373], ["N", 0.5, 0.3333, 0.373], ["N", 0.6667, 0.6667, 0.373], ["N", 0.8333, 1.0, 0.373], ["N", 0.6667, 0.1667, 0.373], ["N", 0.8333, 0.5, 0.373], ["N", 0.0, 0.8333, 0.373], ["N", 1.0, 0.3333, 0.373], ["H", 0.3333, 1.0, 0.3507], ["H", 0.1667, 0.1667, 0.3507], ["H", 0.3333, 0.5, 0.3507], ["H", 0.5, 0.8333, 0.3507], ["H", 0.6667, 0.6667, 0.3507], ["H", 0.6667, 0.1667, 0.3507], ["H", 0.8333, 0.5, 0.3507], ["H", 0.0, 0.8333, 0.3507], ["H", 1.0, 0.3333, 0.3507], ["Ga", 0.0052, 0.5089, 0.9972], ["Ga", 0.1662, 0.8374, 0.997], ["Ga", 0.0, 0.0032, 0.0012], ["Ga", 0.1655, 0.3343, 1.0], ["Ga", 0.3325, 0.6667, 0.0014], ["Ga", 0.3384, 0.1727, 0.0015], ["Ga", 0.5058, 0.4993, 0.0008], ["Ga", 0.6656, 0.833, 0.0018], ["Ga", 0.5013, 0.9987, 0.0006], ["Ga", 0.6737, 0.3391, 0.0026], ["Ga", 0.8395, 0.6761, 0.001], ["Ga", 0.8347, 0.1735, 0.0014], ["N", 0.1685, 0.6728, 0.0135], ["N", 0.3347, 0.0015, 0.013], ["N", 0.1685, 0.1694, 0.0139], ["N", 0.3362, 0.4989, 0.013], ["N", 0.5, 0.8335, 0.015], ["N", 0.5052, 0.3361, 0.0156], ["N", 0.6683, 0.6683, 0.0148], ["N", 0.832, 0.0029, 0.0137], ["N", 0.6658, 0.1667, 0.0143], ["N", 0.8394, 0.5085, 0.0141], ["N", 0.0048, 0.8404, 0.0147], ["N", 0.0024, 0.3405, 0.0143], ["Ga", 0.166, 0.6675, 0.0563], ["Ga", 0.3327, 0.9991, 0.0564], ["Ga", 0.167, 0.1672, 0.057], ["Ga", 0.3337, 0.4995, 0.0567], ["Ga", 0.4998, 0.8333, 0.0575], ["Ga", 0.5007, 0.3338, 0.0578], ["Ga", 0.667, 0.6665, 0.0573], ["Ga", 0.8333, 0.0004, 0.0571], ["Ga", 0.6662, 0.1661, 0.0573], ["Ga", 0.8353, 0.5018, 0.0569], ["Ga", 0.0014, 0.8342, 0.0571], ["Ga", 0.0008, 0.3353, 0.0568], ["N", 0.0, 0.5, 0.0709], ["N", 0.1667, 0.8333, 0.0709], ["N", 0.0, 0.0, 0.0709], ["N", 0.1667, 0.3333, 0.0709], ["N", 0.3333, 0.6667, 0.0709], ["N", 0.3333, 0.1667, 0.0709], ["N", 0.5, 0.5, 0.0709], ["N", 0.6667, 0.8333, 0.0709], ["N", 0.5, 0.0, 0.0709], ["N", 0.6667, 0.3333, 0.0709], ["N", 0.8333, 0.6667, 0.0709], ["N", 0.8333, 0.1667, 0.0709], ["Ga", 0.0, 0.5, 0.1138], ["Ga", 0.1667, 0.8333, 0.1138], ["Ga", 0.0, 0.0, 0.1138], ["Ga", 0.1667, 0.3333, 0.1138], ["Ga", 0.3333, 0.6667, 0.1138], ["Ga", 0.3333, 0.1667, 0.1138], ["Ga", 0.5, 0.5, 0.1138], ["Ga", 0.6667, 0.8333, 0.1138], ["Ga", 0.5, 0.0, 0.1138], ["Ga", 0.6667, 0.3333, 0.1138], ["Ga", 0.8333, 0.6667, 0.1138], ["Ga", 0.8333, 0.1667, 0.1138], ["N", 0.1667, 0.6667, 0.1278], ["N", 0.3333, 1.0, 0.1278], ["N", 0.1667, 0.1667, 0.1278], ["N", 0.3333, 0.5, 0.1278], ["N", 0.5, 0.8333, 0.1278], ["N", 0.5, 0.3333, 0.1278], ["N", 0.6667, 0.6667, 0.1278], ["N", 0.8333, 1.0, 0.1278], ["N", 0.6667, 0.1667, 0.1278], ["N", 0.8333, 0.5, 0.1278], ["N", 0.0, 0.8333, 0.1278], ["N", 1.0, 0.3333, 0.1278], ["Ga", 0.1667, 0.6667, 0.1707], ["Ga", 0.3333, 1.0, 0.1707], ["Ga", 0.1667, 0.1667, 0.1707], ["Ga", 0.3333, 0.5, 0.1707], ["Ga", 0.5, 0.8333, 0.1707], ["Ga", 0.5, 0.3333, 0.1707], ["Ga", 0.6667, 0.6667, 0.1707], ["Ga", 0.8333, 1.0, 0.1707], ["Ga", 0.6667, 0.1667, 0.1707], ["Ga", 0.8333, 0.5, 0.1707], ["Ga", 0.0, 0.8333, 0.1707], ["Ga", 1.0, 0.3333, 0.1707], ["N", 0.0, 0.5, 0.1847], ["N", 0.1667, 0.8333, 0.1847], ["N", 0.0, 0.0, 0.1847], ["N", 0.1667, 0.3333, 0.1847], ["N", 0.3333, 0.6667, 0.1847], ["N", 0.3333, 0.1667, 0.1847], ["N", 0.5, 0.5, 0.1847], ["N", 0.6667, 0.8333, 0.1847], ["N", 0.5, 0.0, 0.1847], ["N", 0.6667, 0.3333, 0.1847], ["N", 0.8333, 0.6667, 0.1847], ["N", 0.8333, 0.1667, 0.1847], ["Ga", 0.0, 0.5, 0.2276], ["Ga", 0.1667, 0.8333, 0.2276], ["Ga", 0.0, 0.0, 0.2276], ["Ga", 0.1667, 0.3333, 0.2276], ["Ga", 0.3333, 0.6667, 0.2276], ["Ga", 0.3333, 0.1667, 0.2276], ["Ga", 0.5, 0.5, 0.2276], ["Ga", 0.6667, 0.8333, 0.2276], ["Ga", 0.5, 0.0, 0.2276], ["Ga", 0.6667, 0.3333, 0.2276], ["Ga", 0.8333, 0.6667, 0.2276], ["Ga", 0.8333, 0.1667, 0.2276], ["N", 0.1667, 0.6667, 0.2416], ["N", 0.3333, 1.0, 0.2416], ["N", 0.1667, 0.1667, 0.2416], ["N", 0.3333, 0.5, 0.2416], ["N", 0.5, 0.8333, 0.2416], ["N", 0.5, 0.3333, 0.2416], ["N", 0.6667, 0.6667, 0.2416], ["N", 0.8333, 1.0, 0.2416], ["N", 0.6667, 0.1667, 0.2416], ["N", 0.8333, 0.5, 0.2416], ["N", 0.0, 0.8333, 0.2416], ["N", 1.0, 0.3333, 0.2416], ["H", 0.3333, 1.0, 0.2639], ["H", 0.1667, 0.1667, 0.2639], ["H", 0.3333, 0.5, 0.2639], ["H", 0.5, 0.8333, 0.2639], ["H", 0.6667, 0.6667, 0.2639], ["H", 0.6667, 0.1667, 0.2639], ["H", 0.8333, 0.5, 0.2639], ["H", 0.0, 0.8333, 0.2639], ["H", 1.0, 0.3333, 0.2639], ["N", 0.0957, 0.8634, 0.8461], ["N", 0.0805, 0.0399, 0.807], ["Al", 0.3812, 0.0606, 0.6752], ["O", 0.4099, 0.5925, 0.6994], ["Al", 0.2179, 0.0432, 0.8312], ["Al", 0.8423, 0.3492, 0.9447], ["Lu", 0.2068, 0.4995, 0.9313], ["N", 0.0013, 0.5117, 0.9556], ["N", 0.1516, 0.8336, 0.7681], ["N", 0.8484, 0.219, 0.6571], ["Al", 0.0096, 0.3711, 0.6727], ["Al", 0.4978, 0.6361, 0.8943], ["N", 0.4029, 0.7373, 0.7981], ["Al", 0.6819, 0.251, 0.8857], ["Al", 0.695, 0.2117, 0.6787], ["O", 0.5573, 0.4952, 0.9606], ["Al", 0.9971, 0.1504, 0.8143], ["Lu", 0.2252, 0.4808, 0.7966], ["N", 0.044, 0.205, 0.854], ["Al", 0.0077, 0.8836, 0.9404], ["O", 0.4951, 0.8318, 0.7405], ["Lu", 0.7986, 0.7092, 0.7236], ["Al", 0.4915, 0.339, 0.6745], ["N", 0.5284, 0.231, 0.9124], ["Lu", 0.8809, 0.3695, 0.8077], ["Lu", 0.6409, 0.0061, 0.775], ["O", 0.5226, 0.1979, 0.6954], ["N", 0.0817, 0.478, 0.7082], ["O", 0.6286, 0.7941, 0.9611], ["Al", 0.9536, 0.2877, 0.8774], ["Al", 0.1535, 0.1955, 0.6815], ["O", 0.9867, 0.0168, 0.9596], ["Lu", 0.4451, 0.4462, 0.7329], ["O", 0.1485, 0.8024, 0.6557], ["O", 0.8501, 0.1982, 0.9604], ["Lu", 0.2724, 0.3664, 0.8639], ["O", 0.8185, 0.5973, 0.7584], ["Lu", 0.3307, 0.9235, 0.7384], ["Al", 0.9854, 0.1683, 0.9462], ["O", 0.1534, 0.6575, 0.9062], ["Lu", 0.9825, 0.2991, 0.7442], ["N", 0.1594, 0.3447, 0.6586], ["Al", 0.1277, 0.8838, 0.8857], ["O", 0.6659, 0.3515, 0.6547], ["Al", 0.0327, 0.9013, 0.7778], ["O", 0.3395, 0.3969, 0.8189], ["O", 0.7934, 0.3648, 0.7015], ["O", 0.5005, 0.3389, 0.7638], ["N", 0.6384, 0.5165, 0.6999], ["O", 0.6468, 0.7955, 0.656], ["O", 0.0781, 0.5737, 0.7944], ["O", 0.4647, 0.6213, 0.8568], ["O", 0.4922, 0.9635, 0.9592], ["O", 0.8726, 0.7822, 0.8005], ["O", 0.1396, 0.3173, 0.9593], ["Al", 0.1106, 0.6547, 0.6824], ["Al", 0.4202, 0.1569, 0.8793], ["Al", 0.4648, 0.6933, 0.7645], ["O", 0.6787, 0.4988, 0.8133], ["Lu", 0.4983, 0.8307, 0.688], ["O", 0.8536, 0.3769, 0.76], ["Al", 0.0032, 0.0729, 0.883], ["O", 0.6696, 0.169, 0.8045], ["Al", 0.7286, 0.6258, 0.7871], ["O", 0.4547, 0.9737, 0.656], ["O", 0.1015, 0.018, 0.9054], ["O", 0.527, 0.0864, 0.7527], ["N", 0.3227, 0.9621, 0.8911], ["O", 0.7692, 0.8746, 0.7069], ["Al", 0.3937, 0.8514, 0.8802], ["N", 0.1464, 0.8485, 0.9556], ["O", 0.8218, 0.0875, 0.7507], ["Al", 0.4891, 0.8111, 0.9461], ["O", 0.0109, 0.1568, 0.7084], ["N", 0.4796, 0.481, 0.6517], ["O", 0.9585, 0.913, 0.7453], ["O", 0.2988, 0.1825, 0.8581], ["Al", 0.8024, 0.5113, 0.6801], ["Lu", 0.3576, 0.0234, 0.9379], ["Al", 0.3351, 0.5025, 0.6653], ["N", 0.9681, 0.7537, 0.9082], ["Al", 0.538, 0.3324, 0.9448], ["O", 0.3645, 0.4758, 0.9075], ["N", 0.5691, 0.2318, 0.8542], ["O", 0.8445, 0.7306, 0.9616], ["Lu", 0.2141, 0.7826, 0.8097], ["N", 0.9706, 0.6893, 0.7009], ["O", 0.3278, 0.6543, 0.6536], ["Al", 0.0761, 0.875, 0.6809], ["O", 0.9637, 0.1685, 0.9089], ["N", 0.5396, 0.9234, 0.8506], ["O", 0.3648, 0.032, 0.8175], ["Lu", 0.6449, 0.2977, 0.7402], ["O", 0.9992, 0.5166, 0.6555], ["N", 0.8524, 0.9061, 0.8655], ["Al", 0.5407, 0.0852, 0.8318], ["N", 0.3071, 0.5212, 0.7532], ["Al", 0.7393, 0.9966, 0.8514], ["Al", 0.8911, 0.0075, 0.7299], ["Lu", 0.4882, 0.3265, 0.8118], ["O", 0.8389, 0.3428, 0.9063], ["O", 0.4609, 0.7788, 0.9076], ["O", 0.969, 0.4431, 0.8521], ["Lu", 0.8249, 0.013, 0.6701], ["O", 0.3628, 0.1798, 0.6526], ["O", 0.6095, 0.6567, 0.7636], ["O", 0.7712, 0.1553, 0.8694], ["O", 0.2423, 0.9779, 0.7005], ["Al", 0.6746, 0.6681, 0.9467], ["N", 0.6624, 0.6729, 0.9082], ["O", 0.3264, 0.2967, 0.6986], ["Lu", 0.0068, 0.6068, 0.7493], ["O", 0.8069, 0.0198, 0.8154], ["N", 0.0383, 0.0103, 0.663], ["O", 0.2714, 0.7433, 0.7073], ["Al", 0.0501, 0.6744, 0.9338], ["O", 0.2722, 0.7065, 0.8542], ["O", 0.3799, 0.2003, 0.962], ["N", 0.0235, 0.2966, 0.7913], ["O", 0.7972, 0.6428, 0.6534], ["O", 0.6617, 0.0425, 0.6924], ["O", 0.3401, 0.6663, 0.9608], ["Al", 0.6368, 0.6273, 0.6666], ["Al", 0.1149, 0.5696, 0.8722], ["Al", 0.2639, 0.5798, 0.7195], ["O", 0.6902, 0.34, 0.9617], ["Al", 0.9462, 0.886, 0.8319], ["O", 0.1312, 0.4301, 0.8871], ["Al", 0.4462, 0.7416, 0.8357], ["Al", 0.8223, 0.7593, 0.8901]]}, "structure_after_r2scan": {"lattice_angstrom": [[9.567, 5.524, 0.0], [-9.567, 5.524, 0.0], [0.0, 0.0, 45.648]], "sites_fractional": [["Ga", 0.0001, 0.5023, 0.6138], ["Ga", 0.1631, 0.8264, 0.6154], ["Ga", 0.0118, 0.9993, 0.6197], ["Ga", 0.1616, 0.3305, 0.6159], ["Ga", 0.3305, 0.6643, 0.6134], ["Ga", 0.3349, 0.1671, 0.6125], ["Ga", 0.4928, 0.4919, 0.6112], ["Ga", 0.6605, 0.8249, 0.6138], ["Ga", 0.491, 0.9944, 0.6156], ["Ga", 0.6651, 0.3345, 0.614], ["Ga", 0.8297, 0.6628, 0.6132], ["Ga", 0.8344, 0.1788, 0.6167], ["N", 0.1659, 0.6659, 0.5998], ["N", 0.3267, 0.9947, 0.6005], ["N", 0.1656, 0.1659, 0.6013], ["N", 0.3266, 0.496, 0.5992], ["N", 0.499, 0.8331, 0.6008], ["N", 0.5004, 0.33, 0.5982], ["N", 0.6636, 0.6635, 0.5992], ["N", 0.835, 0.0005, 0.6057], ["N", 0.6604, 0.1627, 0.6017], ["N", 0.833, 0.4985, 0.5999], ["N", 0.9982, 0.8315, 0.6016], ["N", 0.0001, 0.336, 0.6], ["Ga", 0.1664, 0.6668, 0.5575], ["Ga", 0.3324, 0.9989, 0.5579], ["Ga", 0.1659, 0.1668, 0.5584], ["Ga", 0.3314, 0.499, 0.5573], ["Ga", 0.4998, 0.8337, 0.5579], ["Ga", 0.5004, 0.3328, 0.5566], ["Ga", 0.6665, 0.6665, 0.5571], ["Ga", 0.8349, 0.0009, 0.5597], ["Ga", 0.6657, 0.1659, 0.5585], ["Ga", 0.8334, 0.4997, 0.5575], ["Ga", 0.0003, 0.8341, 0.5585], ["Ga", 0.0006, 0.334, 0.5578], ["N", 0.0, 0.5, 0.5437], ["N", 0.1667, 0.8333, 0.5437], ["N", 0.0, 0.0, 0.5437], ["N", 0.1667, 0.3333, 0.5437], ["N", 0.3333, 0.6667, 0.5437], ["N", 0.3333, 0.1667, 0.5437], ["N", 0.5, 0.5, 0.5437], ["N", 0.6667, 0.8333, 0.5437], ["N", 0.5, 0.0, 0.5437], ["N", 0.6667, 0.3333, 0.5437], ["N", 0.8333, 0.6667, 0.5437], ["N", 0.8333, 0.1667, 0.5437], ["Ga", 0.0, 0.5, 0.5009], ["Ga", 0.1667, 0.8333, 0.5009], ["Ga", 0.0, 0.0, 0.5009], ["Ga", 0.1667, 0.3333, 0.5009], ["Ga", 0.3333, 0.6667, 0.5009], ["Ga", 0.3333, 0.1667, 0.5009], ["Ga", 0.5, 0.5, 0.5009], ["Ga", 0.6667, 0.8333, 0.5009], ["Ga", 0.5, 0.0, 0.5009], ["Ga", 0.6667, 0.3333, 0.5009], ["Ga", 0.8333, 0.6667, 0.5009], ["Ga", 0.8333, 0.1667, 0.5009], ["N", 0.1667, 0.6667, 0.4868], ["N", 0.3333, 1.0, 0.4868], ["N", 0.1667, 0.1667, 0.4868], ["N", 0.3333, 0.5, 0.4868], ["N", 0.5, 0.8333, 0.4868], ["N", 0.5, 0.3333, 0.4868], ["N", 0.6667, 0.6667, 0.4868], ["N", 0.8333, 1.0, 0.4868], ["N", 0.6667, 0.1667, 0.4868], ["N", 0.8333, 0.5, 0.4868], ["N", 0.0, 0.8333, 0.4868], ["N", 1.0, 0.3333, 0.4868], ["Ga", 0.1667, 0.6667, 0.444], ["Ga", 0.3333, 1.0, 0.444], ["Ga", 0.1667, 0.1667, 0.444], ["Ga", 0.3333, 0.5, 0.444], ["Ga", 0.5, 0.8333, 0.444], ["Ga", 0.5, 0.3333, 0.444], ["Ga", 0.6667, 0.6667, 0.444], ["Ga", 0.8333, 1.0, 0.444], ["Ga", 0.6667, 0.1667, 0.444], ["Ga", 0.8333, 0.5, 0.444], ["Ga", 0.0, 0.8333, 0.444], ["Ga", 1.0, 0.3333, 0.444], ["N", 0.0, 0.5, 0.4299], ["N", 0.1667, 0.8333, 0.4299], ["N", 0.0, 0.0, 0.4299], ["N", 0.1667, 0.3333, 0.4299], ["N", 0.3333, 0.6667, 0.4299], ["N", 0.3333, 0.1667, 0.4299], ["N", 0.5, 0.5, 0.4299], ["N", 0.6667, 0.8333, 0.4299], ["N", 0.5, 0.0, 0.4299], ["N", 0.6667, 0.3333, 0.4299], ["N", 0.8333, 0.6667, 0.4299], ["N", 0.8333, 0.1667, 0.4299], ["Ga", 0.0, 0.5, 0.3871], ["Ga", 0.1667, 0.8333, 0.3871], ["Ga", 0.0, 0.0, 0.3871], ["Ga", 0.1667, 0.3333, 0.3871], ["Ga", 0.3333, 0.6667, 0.3871], ["Ga", 0.3333, 0.1667, 0.3871], ["Ga", 0.5, 0.5, 0.3871], ["Ga", 0.6667, 0.8333, 0.3871], ["Ga", 0.5, 0.0, 0.3871], ["Ga", 0.6667, 0.3333, 0.3871], ["Ga", 0.8333, 0.6667, 0.3871], ["Ga", 0.8333, 0.1667, 0.3871], ["N", 0.1667, 0.6667, 0.373], ["N", 0.3333, 1.0, 0.373], ["N", 0.1667, 0.1667, 0.373], ["N", 0.3333, 0.5, 0.373], ["N", 0.5, 0.8333, 0.373], ["N", 0.5, 0.3333, 0.373], ["N", 0.6667, 0.6667, 0.373], ["N", 0.8333, 1.0, 0.373], ["N", 0.6667, 0.1667, 0.373], ["N", 0.8333, 0.5, 0.373], ["N", 0.0, 0.8333, 0.373], ["N", 1.0, 0.3333, 0.373], ["H", 0.3333, 1.0, 0.3507], ["H", 0.1667, 0.1667, 0.3507], ["H", 0.3333, 0.5, 0.3507], ["H", 0.5, 0.8333, 0.3507], ["H", 0.6667, 0.6667, 0.3507], ["H", 0.6667, 0.1667, 0.3507], ["H", 0.8333, 0.5, 0.3507], ["H", 0.0, 0.8333, 0.3507], ["H", 1.0, 0.3333, 0.3507], ["Ga", 0.0053, 0.507, 0.9969], ["Ga", 0.1662, 0.8355, 0.9967], ["Ga", 0.0003, 0.0009, 0.0009], ["Ga", 0.1653, 0.3324, 0.9998], ["Ga", 0.3329, 0.6652, 0.0012], ["Ga", 0.3392, 0.1716, 0.0012], ["Ga", 0.5063, 0.4979, 0.0005], ["Ga", 0.6662, 0.8314, 0.0013], ["Ga", 0.5016, 0.9971, 0.0002], ["Ga", 0.6738, 0.3382, 0.0021], ["Ga", 0.8397, 0.6748, 0.0007], ["Ga", 0.835, 0.1721, 0.0012], ["N", 0.169, 0.6711, 0.0134], ["N", 0.3354, 0.0003, 0.013], ["N", 0.1689, 0.1678, 0.0138], ["N", 0.3364, 0.4972, 0.013], ["N", 0.5008, 0.8322, 0.0149], ["N", 0.5059, 0.3352, 0.0156], ["N", 0.6686, 0.6672, 0.0148], ["N", 0.8325, 0.0017, 0.0136], ["N", 0.6661, 0.1657, 0.0142], ["N", 0.8394, 0.5072, 0.014], ["N", 0.0049, 0.839, 0.0147], ["N", 0.0025, 0.3387, 0.0143], ["Ga", 0.1659, 0.6673, 0.0561], ["Ga", 0.3328, 0.999, 0.0561], ["Ga", 0.167, 0.1671, 0.0568], ["Ga", 0.3337, 0.4993, 0.0565], ["Ga", 0.4999, 0.8333, 0.0573], ["Ga", 0.5008, 0.3337, 0.0576], ["Ga", 0.6671, 0.6664, 0.0572], ["Ga", 0.8332, 0.0003, 0.0569], ["Ga", 0.6662, 0.1661, 0.0571], ["Ga", 0.8353, 0.5017, 0.0566], ["Ga", 0.0013, 0.834, 0.0569], ["Ga", 0.0008, 0.3353, 0.0567], ["N", 0.0, 0.5, 0.0709], ["N", 0.1667, 0.8333, 0.0709], ["N", 0.0, 0.0, 0.0709], ["N", 0.1667, 0.3333, 0.0709], ["N", 0.3333, 0.6667, 0.0709], ["N", 0.3333, 0.1667, 0.0709], ["N", 0.5, 0.5, 0.0709], ["N", 0.6667, 0.8333, 0.0709], ["N", 0.5, 0.0, 0.0709], ["N", 0.6667, 0.3333, 0.0709], ["N", 0.8333, 0.6667, 0.0709], ["N", 0.8333, 0.1667, 0.0709], ["Ga", 0.0, 0.5, 0.1138], ["Ga", 0.1667, 0.8333, 0.1138], ["Ga", 0.0, 0.0, 0.1138], ["Ga", 0.1667, 0.3333, 0.1138], ["Ga", 0.3333, 0.6667, 0.1138], ["Ga", 0.3333, 0.1667, 0.1138], ["Ga", 0.5, 0.5, 0.1138], ["Ga", 0.6667, 0.8333, 0.1138], ["Ga", 0.5, 0.0, 0.1138], ["Ga", 0.6667, 0.3333, 0.1138], ["Ga", 0.8333, 0.6667, 0.1138], ["Ga", 0.8333, 0.1667, 0.1138], ["N", 0.1667, 0.6667, 0.1278], ["N", 0.3333, 1.0, 0.1278], ["N", 0.1667, 0.1667, 0.1278], ["N", 0.3333, 0.5, 0.1278], ["N", 0.5, 0.8333, 0.1278], ["N", 0.5, 0.3333, 0.1278], ["N", 0.6667, 0.6667, 0.1278], ["N", 0.8333, 1.0, 0.1278], ["N", 0.6667, 0.1667, 0.1278], ["N", 0.8333, 0.5, 0.1278], ["N", 0.0, 0.8333, 0.1278], ["N", 1.0, 0.3333, 0.1278], ["Ga", 0.1667, 0.6667, 0.1707], ["Ga", 0.3333, 1.0, 0.1707], ["Ga", 0.1667, 0.1667, 0.1707], ["Ga", 0.3333, 0.5, 0.1707], ["Ga", 0.5, 0.8333, 0.1707], ["Ga", 0.5, 0.3333, 0.1707], ["Ga", 0.6667, 0.6667, 0.1707], ["Ga", 0.8333, 1.0, 0.1707], ["Ga", 0.6667, 0.1667, 0.1707], ["Ga", 0.8333, 0.5, 0.1707], ["Ga", 0.0, 0.8333, 0.1707], ["Ga", 1.0, 0.3333, 0.1707], ["N", 0.0, 0.5, 0.1847], ["N", 0.1667, 0.8333, 0.1847], ["N", 0.0, 0.0, 0.1847], ["N", 0.1667, 0.3333, 0.1847], ["N", 0.3333, 0.6667, 0.1847], ["N", 0.3333, 0.1667, 0.1847], ["N", 0.5, 0.5, 0.1847], ["N", 0.6667, 0.8333, 0.1847], ["N", 0.5, 0.0, 0.1847], ["N", 0.6667, 0.3333, 0.1847], ["N", 0.8333, 0.6667, 0.1847], ["N", 0.8333, 0.1667, 0.1847], ["Ga", 0.0, 0.5, 0.2276], ["Ga", 0.1667, 0.8333, 0.2276], ["Ga", 0.0, 0.0, 0.2276], ["Ga", 0.1667, 0.3333, 0.2276], ["Ga", 0.3333, 0.6667, 0.2276], ["Ga", 0.3333, 0.1667, 0.2276], ["Ga", 0.5, 0.5, 0.2276], ["Ga", 0.6667, 0.8333, 0.2276], ["Ga", 0.5, 0.0, 0.2276], ["Ga", 0.6667, 0.3333, 0.2276], ["Ga", 0.8333, 0.6667, 0.2276], ["Ga", 0.8333, 0.1667, 0.2276], ["N", 0.1667, 0.6667, 0.2416], ["N", 0.3333, 1.0, 0.2416], ["N", 0.1667, 0.1667, 0.2416], ["N", 0.3333, 0.5, 0.2416], ["N", 0.5, 0.8333, 0.2416], ["N", 0.5, 0.3333, 0.2416], ["N", 0.6667, 0.6667, 0.2416], ["N", 0.8333, 1.0, 0.2416], ["N", 0.6667, 0.1667, 0.2416], ["N", 0.8333, 0.5, 0.2416], ["N", 0.0, 0.8333, 0.2416], ["N", 1.0, 0.3333, 0.2416], ["H", 0.3333, 1.0, 0.2639], ["H", 0.1667, 0.1667, 0.2639], ["H", 0.3333, 0.5, 0.2639], ["H", 0.5, 0.8333, 0.2639], ["H", 0.6667, 0.6667, 0.2639], ["H", 0.6667, 0.1667, 0.2639], ["H", 0.8333, 0.5, 0.2639], ["H", 0.0, 0.8333, 0.2639], ["H", 1.0, 0.3333, 0.2639], ["N", 0.0944, 0.8547, 0.8463], ["N", 0.0816, 0.0327, 0.8072], ["Al", 0.3794, 0.0572, 0.6754], ["O", 0.4073, 0.5865, 0.6996], ["Al", 0.2177, 0.0343, 0.8314], ["Al", 0.8422, 0.3456, 0.9444], ["Lu", 0.2085, 0.4957, 0.931], ["N", 0.0018, 0.5076, 0.9555], ["N", 0.1491, 0.8249, 0.7682], ["N", 0.848, 0.216, 0.6572], ["Al", 0.0094, 0.3673, 0.6728], ["Al", 0.499, 0.6302, 0.8941], ["N", 0.4035, 0.7339, 0.798], ["Al", 0.6832, 0.2478, 0.8851], ["Al", 0.6942, 0.209, 0.679], ["O", 0.5581, 0.4929, 0.9607], ["Al", 0.9979, 0.1424, 0.8147], ["Lu", 0.2242, 0.4741, 0.797], ["N", 0.0444, 0.1991, 0.8543], ["Al", 0.0093, 0.8807, 0.9398], ["O", 0.4912, 0.8233, 0.7399], ["Lu", 0.7946, 0.7018, 0.7247], ["Al", 0.4918, 0.3357, 0.6747], ["N", 0.5297, 0.2283, 0.912], ["Lu", 0.8801, 0.3581, 0.8082], ["Lu", 0.6391, 0.9974, 0.7749], ["O", 0.5211, 0.194, 0.6955], ["N", 0.0799, 0.4735, 0.708], ["O", 0.6293, 0.7911, 0.9608], ["Al", 0.9533, 0.2814, 0.8775], ["Al", 0.153, 0.1907, 0.6814], ["O", 0.9875, 0.0133, 0.9596], ["Lu", 0.4439, 0.4402, 0.7332], ["O", 0.1428, 0.7956, 0.6556], ["O", 0.8502, 0.195, 0.9603], ["Lu", 0.272, 0.3584, 0.8641], ["O", 0.8127, 0.5867, 0.7592], ["Lu", 0.3269, 0.9172, 0.7384], ["Al", 0.9849, 0.1639, 0.9461], ["O", 0.1552, 0.6518, 0.9065], ["Lu", 0.9837, 0.293, 0.7447], ["N", 0.1586, 0.34, 0.6584], ["Al", 0.1288, 0.8772, 0.8857], ["O", 0.6646, 0.3472, 0.6547], ["Al", 0.0324, 0.8947, 0.7782], ["O", 0.336, 0.3884, 0.8192], ["O", 0.7911, 0.3617, 0.7017], ["O", 0.5017, 0.3353, 0.764], ["N", 0.6359, 0.512, 0.6997], ["O", 0.647, 0.7924, 0.6558], ["O", 0.0757, 0.5647, 0.7947], ["O", 0.4638, 0.6154, 0.8568], ["O", 0.4919, 0.9594, 0.9591], ["O", 0.8716, 0.7759, 0.8006], ["O", 0.1384, 0.3132, 0.9593], ["Al", 0.1061, 0.6478, 0.683], ["Al", 0.4217, 0.1517, 0.8789], ["Al", 0.4622, 0.6874, 0.7645], ["O", 0.6685, 0.4979, 0.8144], ["Lu", 0.4944, 0.8246, 0.6882], ["O", 0.8526, 0.368, 0.7606], ["Al", 0.0026, 0.066, 0.8831], ["O", 0.6674, 0.161, 0.8041], ["Al", 0.7252, 0.6214, 0.7875], ["O", 0.4487, 0.9675, 0.6558], ["O", 0.1004, 0.0108, 0.9058], ["O", 0.5251, 0.0783, 0.7525], ["N", 0.3244, 0.957, 0.8909], ["O", 0.7694, 0.8698, 0.7073], ["Al", 0.3954, 0.846, 0.8799], ["N", 0.1474, 0.8451, 0.9555], ["O", 0.8205, 0.082, 0.7503], ["Al", 0.4895, 0.8073, 0.9458], ["O", 0.0105, 0.15, 0.7083], ["N", 0.4789, 0.4773, 0.6517], ["O", 0.9578, 0.9071, 0.7458], ["O", 0.2972, 0.1737, 0.8583], ["Al", 0.7998, 0.5079, 0.6807], ["Lu", 0.3588, 0.0209, 0.9373], ["Al", 0.3343, 0.498, 0.6656], ["N", 0.9691, 0.7469, 0.9083], ["Al", 0.5388, 0.3303, 0.9441], ["O", 0.3658, 0.4713, 0.9078], ["N", 0.5699, 0.2268, 0.8537], ["O", 0.8449, 0.7277, 0.9615], ["Lu", 0.2118, 0.7743, 0.8099], ["N", 0.9666, 0.6832, 0.7009], ["O", 0.3305, 0.6509, 0.6533], ["Al", 0.0729, 0.8694, 0.6809], ["O", 0.962, 0.1608, 0.909], ["N", 0.5408, 0.9176, 0.8507], ["O", 0.3637, 0.022, 0.8177], ["Lu", 0.6438, 0.2899, 0.7409], ["O", 0.0011, 0.5125, 0.6552], ["N", 0.8524, 0.8997, 0.8656], ["Al", 0.5399, 0.078, 0.8317], ["N", 0.3043, 0.5147, 0.7532], ["Al", 0.7398, 0.9911, 0.8513], ["Al", 0.8918, 0.002, 0.7303], ["Lu", 0.4863, 0.3196, 0.8121], ["O", 0.839, 0.3372, 0.9062], ["O", 0.4621, 0.7731, 0.9076], ["O", 0.9693, 0.4383, 0.8524], ["Lu", 0.824, 0.0092, 0.671], ["O", 0.3635, 0.1769, 0.6524], ["O", 0.6084, 0.653, 0.7637], ["O", 0.7721, 0.1516, 0.8688], ["O", 0.2392, 0.973, 0.7004], ["Al", 0.6759, 0.665, 0.9465], ["N", 0.6636, 0.6648, 0.9079], ["O", 0.3248, 0.2916, 0.6986], ["Lu", 0.003, 0.5982, 0.7503], ["O", 0.8074, 0.0139, 0.8153], ["N", 0.0388, 0.0065, 0.6623], ["O", 0.2682, 0.7379, 0.7071], ["Al", 0.0516, 0.6701, 0.9337], ["O", 0.2725, 0.7004, 0.8544], ["O", 0.3827, 0.1982, 0.962], ["N", 0.0239, 0.2887, 0.7916], ["O", 0.7945, 0.6363, 0.6531], ["O", 0.6574, 0.0374, 0.6916], ["O", 0.341, 0.6634, 0.9608], ["Al", 0.6365, 0.624, 0.6667], ["Al", 0.1158, 0.5637, 0.8724], ["Al", 0.2615, 0.5746, 0.7196], ["O", 0.6909, 0.3382, 0.9614], ["Al", 0.9459, 0.8785, 0.8321], ["O", 0.1304, 0.4234, 0.8874], ["Al", 0.4475, 0.7365, 0.8356], ["Al", 0.8237, 0.7523, 0.89]]}, "definitions": "The barrier for holes is the channel's valence edge less the insulator's, and that for electrons is the insulator's conduction edge less the channel's. By our own rule, the glass's valence edge passes over one filled level for every 20 anions, which in oxides usually puts it 0.2 to 0.7 eV under the highest, and with nitrogen can put it further. Its conduction edge passes over up to as many empty levels that are spread over fewer than ten atoms.", "run_times": ["r²SCAN and HSE06 on the channel's crystal (4 atoms): 11 s on 16 vCPUs (Intel Xeon).", "melt, quench and vibrations of the glass with PET-MAD, 6 runs (122 atoms): 2,186 to 2,506 s each on 4 vCPUs (AMD EPYC).", "r²SCAN relaxation of the glass in the DFT code, 6 runs (122 atoms): 172 to 627 s each on 16 vCPUs (AMD EPYC, Intel Xeon).", "levels of the glass in the DFT code, once with HSE06 and twice with dielectric-dependent PBE0, 6 runs (122 atoms): 349 to 1,101 s each on 16 vCPUs (AMD EPYC, Intel Xeon).", "melt and quench of the insulator on the channel with PET-MAD, 10 runs (298 atoms): 1,158 to 2,113 s each on 16 vCPUs (AMD EPYC).", "r²SCAN relaxation of the stack in the DFT code, 10 runs (388 atoms): 337 to 1,440 s each on 16 vCPUs (AMD EPYC, Intel Xeon)."]}